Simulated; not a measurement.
{"formula": "C16H18N2O3", "space_group": "P2_1", "property": "refractive index and optical absorption", "method": {"name": "r²SCAN+rVV10 by independent particles, moved to HSE06's gap, without excitons, local fields, phonons or spin–orbit coupling", "program": "dft", "known_error": "In our tests on three crystals of molecules or rare-gas atoms the refractive index was 6 to 9% too high, partly because their relaxed cells are denser than the measured ones."}, "notes": ["Local fields, which are strong in a molecule or a molecular ion, would lower the index most along its bonds, and can halve the birefringence, though they hardly changed a carbonate's.", "The onsets rest on HSE06's gap, which is too narrow in such crystals, and leave out excitons, which lower a real edge and so take back much of that error, or reverse it. In our two tests, that gap lay 0.3 and 0.4 eV above the measured edge of absorption.", "Coordinates of k are in the reciprocal axes of the conventional cell.", "The remaining notes are on the crystal's structure and ground state.", "In a crystal of molecules, the gap in r²SCAN+rVV10 was typically 35 to 45% narrower than by G₀W₀ in our tests."], "values": {"refractive_index_at_long_wavelengths": 1.76, "electronic_permittivity": 3.09, "refractive_index_at_589_nm": 1.8, "refractive_index_at_589_nm_by_polarisation": {"at 40° from a": 1.65, "along b": 1.76, "at 44° from c": 1.97}, "birefringence_at_long_wavelengths": 0.283, "birefringence_at_589_nm": 0.322, "abbe_number": 23, "onset_of_direct_absorption_at_1_per_μm_eV": 4.33, "onset_above_band_gap_eV": 0.06, "onset_of_direct_absorption_at_10_per_μm_eV": 4.44, "direct_absorption_at_589_nm_per_μm": 0, "efficiency_of_an_ideal_solar_cell_0.5_μm_thick_by_direct_absorption_percent": 0.0}, "structure": {"cell": {"a": 6.704, "b": 8.709, "c": 11.521, "beta": 94.07}, "sites": [["C", "2a", 0.031, 0, 0.0409], ["C", "2a", 0.026, 0.2386, 0.7821], ["C", "2a", 0.0291, 0.7649, 0.6038], ["C", "2a", 0.0399, 0.6376, 0.1348], ["C", "2a", 0.1002, 0.7805, 0.3124], ["C", "2a", 0.1765, 0.2258, 0.3534], ["C", "2a", 0.19, 0.724, 0.6967], ["C", "2a", 0.2336, 0.8246, 0.7892], ["C", "2a", 0.2321, 0.5765, 0.1491], ["C", "2a", 0.2908, 0.5841, 0.6945], ["C", "2a", 0.2946, 0.7213, 0.3269], ["C", "2a", 0.3592, 0.6188, 0.2447], ["C", "2a", 0.3739, 0.7857, 0.8788], ["C", "2a", 0.4331, 0.1988, 0.5165], ["C", "2a", 0.4322, 0.5453, 0.7842], ["C", "2a", 0.4736, 0.6458, 0.8768], ["H", "2a", 0.0074, 0.3894, 0.9996], ["H", "2a", 0.0504, 0.6966, 0.5254], ["H", "2a", 0.0484, 0.8593, 0.3768], ["H", "2a", 0.0964, 0.5445, 0.9154], ["H", "2a", 0.1575, 0.9853, 0.1044], ["H", "2a", 0.1763, 0.2848, 0.7938], ["H", "2a", 0.1557, 0.9651, 0.571], ["H", "2a", 0.1566, 0.9338, 0.7897], ["H", "2a", 0.1889, 0.2796, 0.2685], ["H", "2a", 0.1903, 0.1018, 0.343], ["H", "2a", 0.2589, 0.5062, 0.6218], ["H", "2a", 0.2862, 0.4977, 0.086], ["H", "2a", 0.3822, 0.3926, 0.421], ["H", "2a", 0.3885, 0.884, 0.45], ["H", "2a", 0.4045, 0.8643, 0.9511], ["H", "2a", 0.4171, 0.117, 0.0528], ["H", "2a", 0.5104, 0.4363, 0.7817], ["H", "2a", 0.5093, 0.5725, 0.254], ["O", "2a", 0.0215, 0.9242, 0.5771], ["O", "2a", 0.0936, 0.1063, 0.9568], ["O", "2a", 0.3912, 0.0617, 0.5369], ["N", "2a", 0.3389, 0.282, 0.4306], ["N", "2a", 0.4185, 0.7763, 0.4212]], "relaxed_in": "r²SCAN+rVV10", "starting_structure": "a measured one from the Crystallography Open Database"}, "ground_state": {"method": "r²SCAN+rVV10", "program": "dft", "energy_above_hull_meV_per_atom": 166, "magnetic_order": "none"}, "notes_on_the_results": {"notes": ["Every transition is moved up by 0.83 eV, which makes the least direct gap 4.27 eV, as in HSE06. That is also its band gap.", "The transition across r²SCAN+rVV10's least direct gap, at the zone-boundary point k = (0, 0, 0.5), is weak: its Kane energy 2|p|²/m is 0.15 eV, as a mean over polarisations. The first transition at that point whose mean Kane energy is 1 eV or more lies 0.76 eV higher.", "Some polarisation reaches 1 per μm at 4.28 eV, and at 4.38 eV all of them do, a spread of 0.10 eV. The first polarisation lies along b and the last at 37° from a, 90° apart.", "Up to 11 eV, the mean ε₂, smoothed by 0.1 eV, has 5 peaks, of which the lowest in energy and the most prominent are 1.7 at 4.7 eV, 4.0 at 5.1 eV, 4.7 at 6.3 eV and 1.3 at 8.0 eV.", "The remaining notes are on the crystal's structure and ground state.", "Its volume ends 7% smaller than in the measured structure from which it began. The calculation leaves out thermal and zero-point expansion."]}, "run_times": {"this_property": ["HSE06 single point with band energies (78 atoms, 12 k-points, bands at 6 k-points): 43 s on 32 vCPUs (Intel Xeon).", "r²SCAN+rVV10 single point with independent-particle optics (78 atoms, 30 k-points, 283 bands, k·p interpolation between the k-points): 1.7 min on 16 vCPUs (Intel Xeon).", "r²SCAN+rVV10 single point with independent-particle optics (78 atoms, 30 k-points, 1 k-point for the optics, 105 empty bands): 94 s on 16 vCPUs (Intel Xeon).", "Together these used 75 vCPU-minutes."]}}